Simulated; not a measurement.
{"material": "amorphous Si₉₁Mg₉ oxynitride with 82% N", "nominal_atomic_percent": {"Mg": 3.82, "N": 47.17, "O": 10.36, "Si": 38.65}, "how_its_cells_were_made": "The learned potential PET-MAD-S 1.6 cooled 6 melts of about 100 atoms (starting temperature 3600 to 4200 K) at 80 to 93 K/ps, with its pressure corrected to DFT's, to 45% of their starting temperature, and then to 300 K in a few ps. VASP, in r²SCAN+rVV10 without spin, then relaxed each glass's atoms and volume at 0 K. Springs kept the hot anions from pairing. So fast a quench leaves more disorder than a real glass has, and the composition may really crystallise or unmix.", "cell": "Number 4 of 6. One cell's values scatter about the glass's.", "atoms_in_the_cell": {"Mg": 3, "N": 46, "O": 10, "Si": 38}, "structure": {"method": "A learned potential's quench, last relaxed in r²SCAN+rVV10 by our DFT code.", "cubic_cell_side_angstrom": 10.402, "positions_angstrom": {"Mg": [[0.61, 6.57, 6.86], [8.1, 5.53, 9.5], [6.29, 8.08, 8.54]], "N": [[1.43, 4.32, 1.47], [9.43, 8.49, 0.35], [0.62, 3.24, 3.91], [4.11, 0.31, 5.95], [9.98, 5.94, 0.25], [7.03, 8.3, 6.56], [8.87, 3.94, 8.73], [6.17, 10.04, 4.15], [2.67, 5.75, 9.96], [9.59, 7.18, 2.79], [4.64, 0.47, 1.09], [3.15, 8.61, 7.55], [2.33, 1.38, 2.83], [8.61, 9.9, 2.2], [3.26, 4.09, 3.6], [4.68, 1.79, 3.52], [9.83, 8.24, 5.72], [3.65, 9.33, 3.22], [5.29, 9.96, 8.69], [1.15, 4.3, 8.81], [9.04, 4.24, 2.32], [8.46, 3.39, 5.0], [0.87, 7.31, 8.67], [6.44, 2.08, 5.41], [10.33, 1.82, 1.61], [10.28, 5.67, 5.22], [9.27, 9.84, 7.55], [7.96, 1.77, 7.62], [4.58, 4.32, 1.54], [8.8, 0.49, 5.01], [7.34, 6.01, 1.06], [5.21, 6.47, 7.5], [6.34, 4.03, 3.63], [6.44, 4.0, 7.03], [5.1, 6.67, 0.23], [6.28, 4.36, 9.44], [6.01, 7.64, 2.89], [2.84, 6.78, 2.03], [6.58, 8.83, 0.27], [7.74, 1.76, 2.65], [4.68, 7.61, 5.3], [8.53, 7.24, 8.49], [0.11, 1.69, 8.68], [8.37, 0.64, 10.22], [1.08, 9.4, 2.1], [2.78, 0.98, 7.93]], "O": [[2.02, 1.12, 0.24], [6.93, 5.75, 5.35], [1.1, 0.19, 5.84], [0.15, 3.33, 6.57], [2.53, 2.41, 5.52], [2.6, 6.06, 7.01], [3.9, 4.13, 8.09], [3.02, 8.4, 10.21], [1.12, 9.76, 9.14], [1.45, 7.69, 4.14]], "Si": [[10.14, 4.02, 5.15], [5.76, 5.09, 0.54], [10.3, 7.12, 4.41], [7.42, 3.32, 8.24], [6.78, 4.07, 5.35], [1.09, 5.1, 10.37], [9.93, 8.67, 1.97], [0.19, 3.42, 2.28], [4.82, 3.47, 3.07], [4.04, 10.17, 7.6], [2.31, 8.3, 2.88], [8.1, 9.49, 0.47], [5.32, 0.98, 4.9], [3.89, 0.59, 2.56], [1.56, 0.9, 9.11], [6.26, 7.41, 1.33], [2.5, 0.99, 6.24], [3.8, 7.25, 6.74], [7.7, 0.23, 3.63], [6.17, 7.01, 6.01], [5.3, 10.03, 10.33], [10.32, 3.32, 8.18], [9.99, 9.97, 5.95], [5.36, 4.82, 8.01], [2.96, 4.97, 2.16], [2.03, 8.47, 8.87], [9.87, 7.36, 9.56], [3.44, 6.96, 0.42], [7.99, 1.76, 5.88], [7.85, 3.35, 3.26], [8.58, 8.28, 7.1], [1.31, 0.76, 1.66], [2.61, 5.04, 8.39], [8.8, 1.19, 1.44], [2.26, 2.72, 3.96], [8.97, 5.87, 1.72], [9.04, 0.81, 8.56], [5.13, 8.62, 3.87]]}}, "density": {"method": "The volume that VASP's r²SCAN+rVV10 gave after the learned potential's quench.", "known_error": "It was 4% from the measured density (root mean square) in 45 oxide glasses and dense films.", "g_per_cm3": 2.87}, "thermal_conductivity": {"method": "Calculated by the harmonic theory of Allen and Feldman, in r²SCAN+rVV10 without spin, by our plane-wave PAW DFT code. That relaxed the cell's atoms again at its volume, to 0.003 eV/Å, and found its force constants by perturbation theory, at 500 eV and Γ. They were interpolated to 4×4×4 wavevectors, with the long-ranged forces of the Born charges. A mode's diffusivity sums its couplings to the others by the heat flux, and we gave that sum's delta function a Gaussian's standard deviation of 1.8 meV, which is four spacings of the lower half of the modes. The modes have Bose–Einstein statistics, and the structure is frozen at every temperature. Anharmonicity, the long free paths of sound waves, any electrons' heat and a film's interfaces are left out.", "known_error": "It usually reads low, and it failed its check on films. For about 55 bulk oxide glasses at room temperature, it gave a median 0.8 of the measured value, and 0.65 to 1.1 for eight in ten. About a quarter of those were measured as diffusivities, which we multiplied by our own heat capacities. For 19 oxide and nitride films the median was 0.8 too, but that range was 0.5 to 1.6, and it predicted the changes between one laboratory's films no better than assuming none. In–Zn and In–Ga–Zn oxides read 0.45 to 0.75, and no oxide of Hf or Zr could be checked. Other temperatures are nearly unchecked, and the cold values can be much lower still, as Si₃N₄'s was at 100 K.", "cautions": ["Some of these results are doubtful; see the notes after them."], "at_300_k_w_per_m_k": 1.28, "along_x_y_and_z_at_300_k_w_per_m_k": [1.35, 1.24, 1.26], "by_temperature_w_per_m_k": {"100 K": 0.477, "150 K": 0.766, "200 K": 0.988, "250 K": 1.16, "300 K": 1.28, "400 K": 1.45, "500 K": 1.56, "600 K": 1.62}, "notes_on_the_results": {"cautions": ["In this cell, halving or doubling the Gaussian changes the value at 100 K by 15%."]}}, "dielectric_response": {"method": "Perturbation theory in r²SCAN+rVV10 by our DFT code, on a shifted 2×2×2 mesh, with the ions' part from the harmonic modes at Γ. One soft mode can dominate that part in a cell.", "known_error": "These weren't themselves checked against measurements. In 356 oxide cells both constants were a median 2% above those of a method in VASP, whose static constant erred by about 25% against measured oxides. That one was 1.6 to 1.8 times too high for five of nine films with much La or Zr, and only 0.4 to 0.6 of the four highest measured constants, those of Nb₂O₅, SrTa₂O₆, LaLuO₃ and a bismuth borate.", "electronic_dielectric_constant": 3.7, "static_dielectric_constant": 7.71, "mean_born_charges_e": {"Mg": 1.98, "N": -2.37, "O": -1.96, "Si": 3.23}}, "run_times": ["r²SCAN+rVV10 relaxation, perturbation theory with a field and Allen–Feldman sums in our DFT code (97 atoms): 377 s on 16 vCPUs (AMD EPYC)."]}